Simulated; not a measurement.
{"reaction": "[Cd(C₃H₂O₄)(H₂O)₆] + C₃H₂O₄²⁻ ⇌ [Cd(C₃H₂O₄)₂(H₂O)₃]²⁻ + 3 H₂O", "what": "Binding of C₃H₂O₄²⁻, to give Cd(II) with 2 × malonate, at a net charge of −2", "ligand": {"name": "malonate", "as_a_neutral_molecule": "C₃H₄O₄", "SMILES_without_its_movable_protons,_and_with_its_donors_numbered": "[O-:1]C(=[O:2])CC([O-:3])=[O:4]"}, "about": "An equilibrium in water at 25 °C and infinite dilution, of the sort that decides what wet etches, cleans and polishes dissolve and keep in solution. A complex here has one central atom, and is given in its lowest form found, with whatever number of bound waters that has. Ions and ligands are crossed to fill series, so many of these species would really precipitate, polymerise or react further, or form too slowly to be seen, and none of that is considered.", "series": ["Binding of C₃H₂O₄²⁻, to give M(II) with 2 × malonate, at a net charge of −2", "Binding of L, with a charge of −2, to give Cd(II) with 2 × L, at a net charge of −2", "Binding of C₃H₂O₄²⁻, to give Cd(II) with n × malonate, at a net charge of +2 − 2n"], "method": {"solvent": "There are two models of the water, both inside a continuum. The fuller one gives each solute 12 explicit outer waters, beyond any that are bound to its centre. The other has no outer waters. The continuum has no hydrogen bonds, and hydrates small or highly charged ions too weakly, so without outer waters a reaction that neutralises charge is often too favourable by many powers of ten.", "structures": "The learned potential OrbMol-v2, with a cheap continuum and corrections from DFT, searched the number of bound waters, the donors, the protons' places, the shape and the conformation. The lowest forms were then relaxed in B3LYP-D4 by PySCF, in C-PCM water with SMD's radii, with def2-SVP on H to F, def2-TZVP on heavier atoms (less the main groups' f functions), and diffuse functions on N, chalcogens and halogens. They were ranked by their free energy in ωB97M-V, the main method, less 8 kJ/mol for each bound water, which is our estimate of its gain from outer waters. The lowest was given outer waters, as were any close second and any likely form with one or two more bound waters, which may last only among outer ones. The lowest of those was then taken, by that method and the potential's vibrations, or by DFT's own where those were in doubt. It's used in every method. The model with no outer waters uses the form from which that cluster was begun, which needn't be its own lowest. Except under its clusters, a species is described below as it is with no outer waters.", "outer_waters": "The learned potential searched about 250 arrangements of the outer waters on that form, and B3LYP-D4 relaxed the whole of the likeliest cluster in which the solute keeps its protons and ligands. Its vibrations are from one-sided differences of DFT's forces, less the potential's estimate of their anharmonic error. A solute X has the chemical potential of X(H₂O)₁₂, less that of (H₂O)₁₂ at a twelfth of the liquid's concentration. One minimum so stands for the liquid's many arrangements. Bound waters may come off as it relaxes, which leaves more than 12 outer ones, and those further ones are subtracted at water's own chemical potential. The solute's conformation isn't searched again among the waters, so it may keep an inner hydrogen bond that they would really open. A free ligand, or an ion with only water's ligands, usually has the mean of two or three independent searches. Any CCSD(T) value with outer waters is ωB97M-V's, plus what CCSD(T) changes in the reaction without them, in which each proton is for this counted as H₃O⁺ less H₂O. There is none if a species has another form among the waters.", "free_energies": "All methods share the terms for nuclear motion: a rigid rotor with B3LYP-D4's unscaled harmonic vibrations, from differences of its forces, with Grimme's free-rotor entropy for modes under about 100 cm⁻¹. Small imaginary wavenumbers, which waters' nearly free turns often give, count as real. The terms include the spin's multiplicity and the symmetry number, which for a complex and its clusters is that of its donors on the nearest ideal polyhedron, halved if it's chiral and its ligand isn't. A linear complex has the whole molecule's, if that is larger. Other forms, conformers and orbital degeneracy aren't counted. Solutes are at 1 mol/L, and water is the pure liquid.", "energies": "Final energies are single points by PySCF, in the def2-TZVPD basis with density fitting, in SMD's continuum of water at 25 °C, with SMD18's radii for Br and I and at least 2 Å for each metal. Elements past Kr have def2's scalar-relativistic core potentials, and there is no other relativity, no spin–orbit coupling and no counterpoise correction. The second continuum is C-PCM, with 1.2 times the van der Waals radii (1.32 Å for H, and at least 2.4 Å for metals) and no surface tensions. The values in a vacuum are on the same structures. There most ions with two or more negative charges don't bind their last electrons, which only the basis holds in.", "water": "With outer waters, a water molecule's chemical potential is the step from (H₂O)₁₂ to (H₂O)₁₃, by the means of about 16 searches of each. Without them, it's that of one molecule in the continuum, at 55.34 mol/L.", "properties": "Charges, spins and Wiberg's bond orders are of ωB97M-V's orbitals in SMD, in intrinsic atomic orbitals that are built on the free atoms' Hartree–Fock orbitals. The frontier levels are that calculation's too, where the lowest empty one is often a diffuse state, and the dipole is about the centre of mass.", "tests": "Of 464 species that were searched again with twice the starts, 13 came out over 14 kJ/mol lower with outer waters, which is 2.5 powers of ten in a constant, and 13 as much higher. The largest fall was 25 kJ/mol. Of 925 searches of outer waters on ions that had several, 1 ended over 25 kJ/mol above their middle one, or the lower of two. Such a stray is left out, but wouldn't be noticed in a complex with a ligand, which nearly always has only one. In 189 reactions with no outer waters, ωB97M-V/def2-QZVPPD was 2.9 kJ/mol from the main method on average (4.2% of their free energies' mean size). In 189 reactions with no outer waters, ωB97M-V by Psi4 was 0.9 kJ/mol from the main method on average (1.3% of their free energies' mean size).", "runs": "The runs below include those on rival forms, whose warnings needn't apply to the forms that are used."}, "doubts": ["Some of these results are doubtful; see the notes after them."], "results": [{"model": "with 12 outer waters", "equation": "[Cd(C₃H₂O₄)(H₂O)₆] + C₃H₂O₄²⁻ ⇌ [Cd(C₃H₂O₄)₂(H₂O)₃]²⁻ + 3 H₂O", "known_error": "Against 553 binding constants that were measured, or follow from measured constants, ωB97M-V's values with 12 outer waters were 2.5 powers of ten off on average (50% of their mean size), with a mean error of +1.8. The other methods' average misses were: PBE0-D3(BJ) 3.3, r²SCAN-D4 2.9, CCSD(T) 2.5 (on 131). Between like-charged cases that differ only in the ion or the ligand, the 2741 changes were off by 67% of their measured mean size, and 92% of the 1754 of a power of ten or more had the right sign. Within one oxidation state, the 2708 changes were off by 67% of their measured mean size, and 92% of the 1736 of a power of ten or more had the right sign. The check of ωB97M-V, whose marks were 2 powers of ten, 50% and 85%, was missed. For the 172 with a ligand that we class, like this one, as binding by two donors, the mean error was +2.3, with a standard deviation of 1.8. For the 9 with this case's charges, the mean error was +1.2, with a standard deviation of 2.5. For the 25 with this ion, the mean error was +1.1, with a standard deviation of 2.6. For the 6 with this ligand, the mean error was +1.2, with a standard deviation of 2.1.", "scatter": "Independent searches of one solute's outer waters scatter by about 6 kJ/mol, which here is a standard deviation of about 1.5 in the value.", "log₁₀ K of binding": {"ωB97M-V": 1.4, "PBE0-D3(BJ)": 2.8, "r²SCAN-D4": 0.4}, "agreement": "The 3 methods agree in sign, and span 2.4, or 171% of ωB97M-V's value. They share the structures and the model of the water, whose errors aren't in that spread."}, {"model": "with no outer waters", "equation": "[Cd(C₃H₂O₄)(H₂O)₆] + C₃H₂O₄²⁻ ⇌ [Cd(C₃H₂O₄)₂(H₂O)₃]²⁻ + 3 H₂O", "known_error": "Against 553 binding constants that were measured, or follow from measured constants, ωB97M-V's values with no outer waters were 9.3 powers of ten off on average (185% of their mean size), with a mean error of +9.3. The other methods' average misses were: PBE0-D3(BJ) 10.0, r²SCAN-D4 10.1, LC-ωPBE-D3(BJ) 10.4, CCSD(T) 9.1 (on 188). Between like-charged cases that differ only in the ion or the ligand, the 2741 changes were off by 121% of their measured mean size, and 93% of the 1754 of a power of ten or more had the right sign. Within one oxidation state, the 2708 changes were off by 120% of their measured mean size, and 93% of the 1736 of a power of ten or more had the right sign. The check of ωB97M-V, whose marks were 2 powers of ten, 50% and 85%, was missed. For the 172 with a ligand that we class, like this one, as binding by two donors, the mean error was +9.8, with a standard deviation of 4.6. For the 9 with this case's charges, the mean error was +9.2, with a standard deviation of 4.6. For the 25 with this ion, the mean error was +6.9, with a standard deviation of 4.5. For the 6 with this ligand, the mean error was +11.8, with a standard deviation of 3.9.", "log₁₀ K of binding": {"ωB97M-V": 9.9, "PBE0-D3(BJ)": 10.7, "r²SCAN-D4": 9.7, "LC-ωPBE-D3(BJ)": 11.6}, "agreement": "The 4 methods agree in sign, and span 1.9, or 19% of ωB97M-V's value. They share the structures and the model of the water, whose errors aren't in that spread.", "in_another_continuum": {"ωB97M-V in C-PCM": 14.1}}], "free_energy's_parts_kJ_per_mol": {"ωB97M-V energy in a vacuum": -345.4, "ωB97M-V SMD solvation": 322.4, "B3LYP-D4 nuclear motion, with spin and symmetry": -33.6, "total with no outer waters": -56.7, "ωB97M-V change to the model with outer waters": 49.0, "total with 12 outer waters": -7.7}, "species": [{"species": "[Cd(C₃H₂O₄)(H₂O)₆]", "spin": "singlet", "coordination_number": 7, "shape": "distorted capped trigonal prismatic", "opposite_each_other": ["H₂O and carboxyl O of C₃H₂O₄"], "bonds_to_the_centre": [{"donor": "carboxyl O of C₃H₂O₄", "B3LYP-D4_lengths_Å": [2.277], "ωB97M-V_bond_orders": [0.13]}, {"donor": "H₂O", "B3LYP-D4_lengths_Å": [2.345, 2.407, 2.409, 2.415, 2.422, 2.605], "ωB97M-V_bond_orders": [0.11, 0.09, 0.1, 0.08, 0.09, 0.06]}], "ωB97M-V_charges_e": {"Cd": 1.59, "C₃H₂O₄": -1.66, "H₂O, on average": 0.01}, "most_positive_proton": {"on": "O", "ωB97M-V_charge_e": 0.43, "B3LYP-D4_bond_length_Å": 0.971}, "ωB97M-V_levels_eV": {"highest filled": -9.69, "lowest empty": 0.418}, "ωB97M-V_dipole_D": 27.72, "ωB97M-V_SMD_solvation_energy_kJ_per_mol": -303.7, "B3LYP-D4_zero_point_energy_kJ_per_mol": 524.8, "symmetry_number": 0.5, "searched": {"relaxations by the learned potential": 660, "constitutions ranked by DFT": 83, "forms that DFT began to relax": 14}, "other_forms": [{"form": "[Cd(C₃H₂O₄)(H₂O)₅]", "spin": "singlet", "shape": "octahedral", "donors": {"carboxyl O of C₃H₂O₄": 1, "H₂O": 5}, "free_energy_above_it_with_no_outer_waters_kJ_per_mol": {"ωB97M-V": -8.3, "PBE0-D3(BJ)": -13.0, "r²SCAN-D4": -5.0, "LC-ωPBE-D3(BJ)": -16.4}}, {"form": "[Cd(C₃H₂O₄)(H₂O)₃]", "spin": "singlet", "shape": "trigonal bipyramidal", "donors": {"carboxyl O of C₃H₂O₄": 2, "H₂O": 3}, "free_energy_above_it_with_no_outer_waters_kJ_per_mol": {"ωB97M-V": -15.4, "PBE0-D3(BJ)": -20.6, "r²SCAN-D4": -3.7, "LC-ωPBE-D3(BJ)": -31.5}}], "forms_compared_with_outer_waters": {"about": "Each is from its own search, and as DFT left it. Their free energies are by ωB97M-V and the learned potential's vibrations, and are unsure by about 10 kJ/mol. ", "forms": [{"form": "[Cd(C₃H₂O₄)(H₂O)₆]", "spin": "singlet", "shape": "capped trigonal prismatic", "donors": {"carboxyl O of C₃H₂O₄": 1, "H₂O": 6}, "free_energy_kJ_per_mol": 0}, {"form": "[Cd(C₃H₂O₄)(H₂O)₅]", "spin": "singlet", "shape": "octahedral", "donors": {"carboxyl O of C₃H₂O₄": 1, "H₂O": 5}, "free_energy_kJ_per_mol": 3}]}, "its_clusters_with_outer_waters": [{"hydrogen_bonds_given_to_the_outer_waters": 8, "hydrogen_bonds_taken_from_them": 8, "ωB97M-V_charge_on_them_e": -0.09, "B3LYP-D4_bonds_to_the_centre_Å": {"carboxyl O of C₃H₂O₄": [2.409], "H₂O": [2.35, 2.388, 2.399, 2.432, 2.447, 2.518]}, "ωB97M-V_chemical_potential_less_that_with_no_outer_waters_kJ_per_mol": -15.2}]}, {"species": "C₃H₂O₄²⁻", "spin": "singlet", "ωB97M-V_most_negative_donor's_charge_e": -0.79, "ωB97M-V_levels_eV": {"highest filled": -9.178, "lowest empty": 1.145}, "ωB97M-V_dipole_D": 4.65, "ωB97M-V_SMD_solvation_energy_kJ_per_mol": -908.0, "B3LYP-D4_zero_point_energy_kJ_per_mol": 134.9, "symmetry_number": 1, "searched": {"relaxations by the learned potential": 176, "constitutions ranked by DFT": 1, "forms that DFT began to relax": 2}, "its_clusters_with_outer_waters": [{"hydrogen_bonds_given_to_the_outer_waters": 0, "hydrogen_bonds_taken_from_them": 9, "ωB97M-V_charge_on_them_e": -0.65, "ωB97M-V_chemical_potential_less_that_with_no_outer_waters_kJ_per_mol": -29.5}, {"hydrogen_bonds_given_to_the_outer_waters": 0, "hydrogen_bonds_taken_from_them": 9, "ωB97M-V_charge_on_them_e": -0.65, "ωB97M-V_chemical_potential_less_that_with_no_outer_waters_kJ_per_mol": -34.2}, {"hydrogen_bonds_given_to_the_outer_waters": 0, "hydrogen_bonds_taken_from_them": 9, "ωB97M-V_charge_on_them_e": -0.63, "ωB97M-V_chemical_potential_less_that_with_no_outer_waters_kJ_per_mol": -34.3}]}, {"species": "[Cd(C₃H₂O₄)₂(H₂O)₃]²⁻", "spin": "singlet", "coordination_number": 6, "shape": "octahedral", "opposite_each_other": ["H₂O and H₂O", "H₂O and carboxyl O of C₃H₂O₄", "carboxyl O of C₃H₂O₄ and carboxyl O of C₃H₂O₄"], "bonds_to_the_centre": [{"donor": "carboxyl O of C₃H₂O₄", "B3LYP-D4_lengths_Å": [2.265, 2.272, 2.285], "ωB97M-V_bond_orders": [0.13, 0.13, 0.12]}, {"donor": "H₂O", "B3LYP-D4_lengths_Å": [2.373, 2.378, 2.425], "ωB97M-V_bond_orders": [0.1, 0.1, 0.08]}], "ωB97M-V_charges_e": {"Cd": 1.57, "C₃H₂O₄, on average": -1.77, "H₂O, on average": -0.01}, "most_positive_proton": {"on": "O", "ωB97M-V_charge_e": 0.425, "B3LYP-D4_bond_length_Å": 0.971}, "ωB97M-V_levels_eV": {"highest filled": -9.507, "lowest empty": 0.713}, "ωB97M-V_dipole_D": 17.35, "ωB97M-V_SMD_solvation_energy_kJ_per_mol": -796.9, "B3LYP-D4_zero_point_energy_kJ_per_mol": 472.3, "symmetry_number": 1, "searched": {"relaxations by the learned potential": 308, "constitutions ranked by DFT": 32, "forms that DFT began to relax": 9}, "other_forms": [{"form": "[Cd(C₃H₂O₄)₂(H₂O)₂]²⁻", "spin": "singlet", "shape": "trigonal bipyramidal", "donors": {"carboxyl O of C₃H₂O₄": 3, "H₂O": 2}, "free_energy_above_it_with_no_outer_waters_kJ_per_mol": {"ωB97M-V": 3.2, "PBE0-D3(BJ)": -1.7, "r²SCAN-D4": 4.1, "LC-ωPBE-D3(BJ)": -2.2}}, {"form": "[Cd(C₃H₂O₄)₂(H₂O)]²⁻", "spin": "singlet", "shape": "square pyramidal", "donors": {"carboxyl O of C₃H₂O₄": 4, "H₂O": 1}, "free_energy_above_it_with_no_outer_waters_kJ_per_mol": {"ωB97M-V": 1.2, "PBE0-D3(BJ)": -1.1, "r²SCAN-D4": 5.4, "LC-ωPBE-D3(BJ)": -5.0}}], "B3LYP-D4_harmonic_wavenumbers_cm⁻¹": "12 23 30 34 42 54 63 71 77 80 86 92 100 107 109 149 158 168 192 212 223 244 255 278 290 354 372 406 419 425 442 468 472 538 544 577 590 614 661 696 706 807 836 897 925 950 952 952 967 980 1008 1148 1171 1265 1275 1341 1359 1411 1422 1437 1465 1544 1566 1575 1580 1596 1597 1605 3068 3070 3080 3132 3161 3188 3754 3804 3812 3833", "B3LYP-D4_atoms_Å": "Cd 0.000 0.000 0.000; O -3.633 -1.689 1.337; C -3.513 -2.924 1.590; O -4.346 -3.600 2.242; C -2.266 -3.679 1.081; C -1.389 -2.821 0.191; O -0.522 -2.088 0.767; O -1.591 -2.842 -1.053; H -1.702 -4.009 1.967; H -2.610 -4.572 0.541; O 1.284 4.127 -0.376; C 0.718 3.072 -0.019; O 0.624 2.038 -0.766; C 0.087 3.013 1.379; C 0.758 2.006 2.324; O 0.701 0.766 2.021; O 1.317 2.436 3.355; H 0.115 4.010 1.832; H -0.963 2.702 1.256; O -2.316 0.402 0.326; O 2.254 -0.795 -0.408; O -0.541 -0.720 -2.200; H -2.750 0.612 -0.514; H -2.765 -0.426 0.660; H 2.250 -1.580 -0.980; H 2.754 -0.129 -0.907; H 0.265 -0.930 -2.697; H -0.918 -1.601 -1.902", "forms_compared_with_outer_waters": {"about": "Each is from its own search, and as DFT left it. Their free energies are by ωB97M-V and the learned potential's vibrations, and are unsure by about 10 kJ/mol. ", "forms": [{"form": "[Cd(C₃H₂O₄)₂(H₂O)₃]²⁻", "spin": "singlet", "shape": "octahedral", "donors": {"carboxyl O of C₃H₂O₄": 3, "H₂O": 3}, "free_energy_kJ_per_mol": 0}, {"form": "[Cd(C₃H₂O₄)₂(H₂O)₄]²⁻", "spin": "singlet", "shape": "capped trigonal prismatic", "donors": {"carboxyl O of C₃H₂O₄": 3, "H₂O": 4}, "free_energy_kJ_per_mol": 10}]}, "its_clusters_with_outer_waters": [{"hydrogen_bonds_given_to_the_outer_waters": 4, "hydrogen_bonds_taken_from_them": 10, "ωB97M-V_charge_on_them_e": -0.45, "B3LYP-D4_bonds_to_the_centre_Å": {"carboxyl O of C₃H₂O₄": [2.269, 2.287, 2.308], "H₂O": [2.321, 2.385, 2.402]}, "ωB97M-V_chemical_potential_less_that_with_no_outer_waters_kJ_per_mol": -26.0}], "the_first_cluster's_B3LYP-D4_atoms_Å": "Cd 0.000 0.000 0.000; O -3.723 -1.564 0.740; C -3.343 -2.748 0.941; O -3.620 -3.408 1.988; C -2.506 -3.432 -0.136; C -1.090 -2.877 -0.243; O -0.668 -2.106 0.667; O -0.402 -3.220 -1.249; H -2.427 -4.513 0.050; H -2.991 -3.299 -1.115; O 1.569 3.985 -0.486; C 0.746 3.090 -0.162; O 0.571 2.042 -0.858; C -0.095 3.275 1.098; C 0.219 2.281 2.224; O 0.072 1.040 2.016; O 0.584 2.749 3.334; H 0.017 4.296 1.472; H -1.146 3.109 0.813; O -2.245 0.327 -0.488; O 2.308 -0.572 0.342; O 0.564 -0.748 -2.193; H -2.361 0.267 -1.473; H -2.792 -0.407 -0.099; H 2.340 -1.555 0.209; H 2.730 -0.206 -0.472; H 1.511 -0.507 -2.297; H 0.516 -1.715 -2.069; O -0.271 2.051 -3.483; H 0.444 1.703 -4.036; H 0.109 2.071 -2.573; O 3.129 0.310 -2.127; H 3.939 -0.052 -2.516; H 3.173 1.294 -2.267; O 3.230 3.015 -2.439; H 2.610 3.400 -1.767; H 2.860 3.277 -3.296; O 3.440 0.705 2.523; H 3.061 0.206 1.763; H 4.363 0.418 2.567; O 2.212 -3.244 -0.226; H 2.837 -3.486 -0.926; H 1.323 -3.279 -0.651; O -1.828 -2.525 -3.588; H -1.260 -2.707 -4.351; H -1.324 -2.864 -2.815; O 2.137 6.177 1.016; H 1.888 5.389 0.467; H 1.481 6.853 0.789; O -5.063 -2.179 3.935; H -4.537 -2.618 3.217; H -5.135 -2.848 4.631; O -2.389 0.206 -3.199; H -1.610 0.779 -3.383; H -2.106 -0.717 -3.387; O -2.688 -5.894 2.532; H -3.480 -6.431 2.678; H -3.034 -4.994 2.299; O 0.974 0.970 5.381; H 1.054 1.529 6.167; H 0.834 1.605 4.634; O 1.615 5.304 3.648; H 1.805 5.622 2.737; H 1.225 4.410 3.518"}], "notes_on_the_results": {"doubts": ["[Cd(C₃H₂O₄)₂(H₂O)₃]²⁻: In a cluster with outer waters: It has an imaginary wavenumber of 112i cm⁻¹, which was counted as real, so it may not be a minimum."]}, "run_times": ["a search by a learned potential (OrbMol-v2, with a cheap continuum), with single points by B3LYP-D4 in C-PCM water in PySCF (25 atoms): 414 s on 16 vCPUs (AMD EPYC).", "relaxation of the likeliest forms by B3LYP-D4 in C-PCM water, in PySCF, 2 runs (19 to 25 atoms): 216 to 1,202 s each on 8 vCPUs (AMD EPYC, Intel Xeon).", "a search by a learned potential (OrbMol-v2, with a cheap continuum), with single points and forces by B3LYP-D4 in C-PCM water in PySCF, 3 runs (22 to 34 atoms): 655 to 1,248 s each on 16 vCPUs (AMD EPYC).", "relaxation of the likeliest forms by B3LYP-D4 in C-PCM water, in PySCF, 2 runs (28 to 31 atoms): 695 to 708 s each on 16 vCPUs (AMD EPYC).", "a search by a learned potential (OrbMol-v2, with a cheap continuum), with single points by B3LYP-D4 in C-PCM water in PySCF, 2 runs (3 to 9 atoms): 18 to 68 s each on 8 vCPUs (AMD EPYC).", "relaxation of the likeliest forms by B3LYP-D4 in C-PCM water, in PySCF, 2 runs (3 to 9 atoms): 17 to 71 s each on 4 vCPUs (AMD EPYC).", "vibrations by B3LYP-D4 in C-PCM water, in PySCF, 2 runs (3 to 9 atoms): 5 to 139 s each on 4 vCPUs (AMD EPYC).", "def2-TZVPD single points in PySCF, in four functionals in SMD water, and in ωB97M-V also in C-PCM and a vacuum, 7 runs (3 to 25 atoms): 11 to 1,053 s each on 4 vCPUs (AMD EPYC, Intel Xeon).", "def2-TZVPD single points in PySCF, in four functionals in SMD water, and in ωB97M-V also in C-PCM and a vacuum, 5 runs (22 to 31 atoms): 531 to 1,645 s each on 8 vCPUs (AMD EPYC, Intel Xeon).", "vibrations by B3LYP-D4 in C-PCM water, in PySCF, 6 runs (19 to 28 atoms): 369 to 1,513 s each on 16 vCPUs (AMD EPYC, Intel Xeon).", "a search of outer waters by a learned potential (OrbMol-v2, with a cheap continuum), 7 runs (45 to 67 atoms): 874 to 1,612 s each on 32 vCPUs (AMD EPYC, Intel Xeon).", "relaxation with outer waters by B3LYP-D4 in C-PCM water, in PySCF, 4 runs (61 to 67 atoms): 987 to 2,142 s each on 32 vCPUs (AMD EPYC, Intel Xeon).", "def2-TZVPD single points in PySCF, in three functionals in SMD water, 2 runs (61 to 64 atoms): 1,175 to 1,248 s each on 32 vCPUs (AMD EPYC, Intel Xeon).", "vibrations with outer waters by B3LYP-D4 in C-PCM water, in PySCF, 11 runs (45 to 64 atoms): 1,426 to 6,946 s each on 32 vCPUs (AMD EPYC, Intel Xeon).", "relaxation with outer waters by B3LYP-D4 in C-PCM water, in PySCF, 3 runs (45 atoms): 764 to 1,092 s each on 16 vCPUs (AMD EPYC, Intel Xeon).", "def2-TZVPD single points in PySCF, in three functionals in SMD water, 3 runs (45 atoms): 601 to 664 s each on 16 vCPUs (AMD EPYC).", "a search for forms with more bound waters by a learned potential (OrbMol-v2, with a cheap continuum), with single points by B3LYP-D4 in C-PCM water in PySCF (31 atoms): 140 s on 8 vCPUs (AMD EPYC).", "def2-TZVPD single points in PySCF, in three functionals in SMD water, 2 runs (64 to 67 atoms): 1,046 to 1,871 s each on 60 vCPUs (AMD EPYC)."]}